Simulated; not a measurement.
{"formula": "Ge3N4", "space_group": "P6_3/m", "property": "Seebeck coefficient against doping and temperature", "of": {"carriers": "holes"}, "method": {"name": "Boltzmann equation at a constant relaxation time, on HSE06's bands with spin–orbit coupling, as our own script fitted them to its levels and r²SCAN's", "program": "The DFT code and BoltzTraP2 26.3.1", "known_error": "In our only tests with gaps over 1 eV in r²SCAN, on three oxides and TiCoSb, whose gaps reach 2.2 eV, it fell short of all 14 measured coefficients, typically by a third."}, "notes": ["BoltzTraP2 interpolated the bands from 87 k-points that symmetry leaves distinct, and misses further points near the edges by about 1 meV.", "Each mass is that of one parabolic band with as many holes and the same conductivity or Seebeck coefficient.", "The values without an axis are for grains of all orientations side by side.", "While one sign of carrier conducts, the coefficient depends on how the relaxation time changes with energy, and not on its length. The second set of values has scattering in proportion to the density of states, which in doped crystals missed measurements by more, nearly always falling short, and sometimes had the wrong sign.", "Doping only moves the Fermi level in the static crystal's bands, which is crude at 10²¹ per cm³. Phonon drag and polarons are left out, and whether the crystal can be so doped or so heated isn't calculated.", "The remaining notes are on the crystal's structure and ground state.", "The gap in r²SCAN is typically 20 to 30% too narrow, by our tests."], "caution": "Some of these results are doubtful; see the notes after them.", "structure": {"cell": {"a": 8.043, "c": 3.08}, "sites": [["Ge", "6h", 0.1713, 0.4063, 0.25], ["N", "2c", "1/3", "2/3", 0.25], ["N", "6h", 0.3306, 0.3028, 0.25]], "relaxed_in": "r²SCAN", "starting_structure": "a calculated one from the Materials Project"}, "values": {"net_doping_per_cm3": [1e+18, 1e+19, 1e+20, 1e+21], "seebeck_coefficient_microvolt_per_K": {"300 K": [714, 516, 318, 124], "600 K": [772, 574, 376, 177], "900 K": [801, 602, 404, 204]}, "seebeck_coefficient_with_scattering_by_density_of_states_microvolt_per_K": {"300 K": [697, 499, 302, 115], "600 K": [765, 567, 369, 174], "900 K": [799, 601, 403, 205]}, "seebeck_coefficient_by_axis_microvolt_per_K": {"a": {"300 K": [709, 510, 313, 130], "600 K": [777, 579, 381, 183], "900 K": [808, 609, 411, 211]}, "c": {"300 K": [716, 517, 319, 122], "600 K": [771, 573, 374, 175], "900 K": [799, 600, 402, 201]}}, "conductivity_over_relaxation_time_1e18_per_ohm_m_s": {"300 K": [0.0093, 0.093, 0.94, 9.9], "600 K": [0.0098, 0.098, 0.98, 10], "900 K": [0.0097, 0.097, 0.97, 9.7]}, "conductivity_over_relaxation_time_by_axis_1e18_per_ohm_m_s": {"a": {"300 K": [0.003, 0.03, 0.3, 3.1], "600 K": [0.0032, 0.032, 0.32, 3.3], "900 K": [0.0033, 0.033, 0.33, 3.3]}, "c": {"300 K": [0.022, 0.22, 2.2, 24], "600 K": [0.023, 0.23, 2.3, 23], "900 K": [0.023, 0.23, 2.3, 22]}}, "fermi_level_below_the_valence_band_top_eV": {"300 K": [-0.15, -0.09, -0.03, 0.06], "600 K": [-0.35, -0.23, -0.11, 0.04], "900 K": [-0.56, -0.38, -0.2, 0.0]}, "conductivity_mass_in_electron_masses": {"300 K": [3.0, 3.0, 3.0, 2.8], "600 K": [2.9, 2.9, 2.9, 2.8], "900 K": [2.9, 2.9, 2.9, 2.9]}, "seebeck_mass_in_electron_masses": {"300 K": [5.5, 5.5, 5.4, 4.7], "600 K": [4.3, 4.3, 4.3, 3.9], "900 K": [3.6, 3.6, 3.6, 3.3]}, "highest_power_factor_over_relaxation_time_1e10_W_per_m_K2_s": {"300 K": 16, "600 K": 31, "900 K": 40}, "doping_at_that_power_factor_per_cm3": {"300 K": 7e+20, "600 K": 1e+21, "900 K": 1e+21}, "seebeck_coefficient_at_that_power_factor_microvolt_per_K": {"300 K": 158, "600 K": 177, "900 K": 204}, "gap_of_these_bands_eV": 3.7}, "ground_state": {"method": "r²SCAN", "program": "dft", "energy_above_hull_meV_per_atom": 0, "magnetic_order": "none"}, "notes_on_the_results": {"notes": ["The bands are r²SCAN's, corrected by a fit to HSE06's own levels at 38 k-points. Near the edges the fit misses a point that is left out of it by about 1 meV, on average.", "The bands have a gap of 3.70 eV, against a gap of 2.67 eV in r²SCAN with spin–orbit coupling.", "Within 0.3 eV of their top, the valence bands have maxima at Γ (one valley) and at K (2 valleys, 0.08 eV lower). Valleys with a barrier of under 15 meV between them count as one.", "The highest power factor is sought among the dopings of 10¹⁷ to 10²¹ per cm³ that give the coefficient the carriers' own sign, and leave the Fermi level within 0.5 eV of the gap. At 600 and 900 K it is still rising at one of those limits."]}, "run_times": {"this_property": ["r²SCAN+SOC single point with band energies, 4 runs (14 atoms, 72 k-points): from 22 s (bands at 8 k-points) to 77 s (bands at 61 k-points) on 16 vCPUs, summing to 3.4 min.", "Gaussian-process model of a hybrid's correction to the bands, 3 runs: 1 s each on 4 vCPUs (AMD EPYC), summing to 3 s.", "HSE06+SOC single point with band energies, 2 runs (14 atoms, 24 k-points, light settings): 5.9 min (bands at 18 k-points) and 6.1 min (bands at 12 k-points) on 16 vCPUs (AMD EPYC).", "BoltzTraP2, band interpolation and Boltzmann transport (14 atoms, 8 bands, 87 irreducible k-points): 6 s on 4 vCPUs (AMD EPYC).", "BoltzTraP2, band interpolation and search for valleys (14 atoms, 8 bands, 87 irreducible k-points): 3 s on 4 vCPUs (AMD EPYC).", "Together these used 4.1 vCPU-hours."]}}